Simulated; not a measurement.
{"formula": "RhPd8Zn2", "space_group": "C2/m", "property": "Bader charges", "method": {"name": "r²SCAN, with Bader's analysis of the density", "program": "our DFT code", "known_error": "In our tests on over 100 crystals, our DFT code's and VASP's mean charges of an element differed by 0.01 e in the median, and by about 0.3 e at most, in perchlorates, where our DFT code's match a calculation with all the electrons."}, "notes": ["A Bader charge is not an oxidation state: in a salt it's usually smaller, and in an alloy it also counts how the atoms share the space.", "Our own script averages the atoms' charges, and gives any maximum of the density on a bond between two like atoms of a non-metal or metalloid to those atoms.", "Electrons between the atoms, as in an electride, count as an atom's unless the density has a maximum there."], "caution": "The crystal's structure or ground state is in some doubt; see the notes after the results.", "values": {"mean_charges_e": {"Rh": -0.06, "Pd": -0.14, "Zn": 0.57}, "mean_basin_volumes_Å3": {"Rh": 15.2, "Pd": 15.3, "Zn": 10.9}}, "structure": {"cell": {"a": 14.002, "b": 3.871, "c": 6.105, "beta": 105}, "sites": [["Rh", "2a", 0, 0, 0], ["Pd", "4i", 0.0909, 0, 0.4468], ["Pd", "4i", 0.1807, 0, 0.9142], ["Pd", "4i", 0.273, 0, 0.3653], ["Pd", "4i", 0.4564, 0, 0.2635], ["Zn", "4i", 0.3628, 0, 0.8171]], "relaxed_in": "r²SCAN", "starting_structure": "a calculated one from the Alexandria database"}, "ground_state": {"method": "r²SCAN", "program": "our DFT code", "energy_above_hull_meV_per_atom": 42, "magnetic_order": "ferromagnetic", "kind_of_order_is_decided_in_this_method": false}, "notes_on_the_results": {"notes": ["The remaining notes are on the crystal's structure and ground state.", "The magnetic order is undecided, since the lowest states are too close to rank with confidence. DFT often gives a metal weak moments that the real one lacks, so this one's may not be real.", "The ground state leaves out spin–orbit coupling, which is strong on Rh, and can change or remove the moments, and with them the order and any gap."]}, "run_times": {"this_property": ["Our DFT code, r²SCAN single point with Bader charges (11 atoms, 640 k-points, spin-polarised): 90 s on 16 vCPUs (AMD EPYC)."]}}